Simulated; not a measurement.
{"formula": "C15H14N2OS", "space_group": "P-1", "property": "Bader charges", "method": {"name": "r²SCAN+rVV10, with Bader's analysis of the density", "program": "our DFT code", "known_error": "In our tests on over 100 crystals, our DFT code's and VASP's mean charges of an element differed by 0.01 e in the median, and by about 0.3 e at most, in perchlorates, where our DFT code's match a calculation with all the electrons."}, "notes": ["Sites are numbered by element in the order of the structure's list, and are given only where an element's atoms differ by 0.05 e or more.", "A Bader charge is not an oxidation state: in a salt it's usually smaller, and in an alloy it also counts how the atoms share the space.", "Our own script averages the atoms' charges, and gives any maximum of the density on a bond between two like atoms of a non-metal or metalloid to those atoms.", "The remaining notes are on the crystal's structure and ground state.", "In a crystal of molecules, the gap in r²SCAN+rVV10 was typically 35 to 45% narrower than by G₀W₀ in our tests."], "structure": {"cell": {"a": 8.303, "b": 8.613, "c": 10.754, "alpha": 90.95, "beta": 107.68, "gamma": 116.19}, "sites": [["C", "2i", -0.0024, 0.3243, 0.4441], ["C", "2i", 0.0429, 0.1653, 0.6225], ["C", "2i", 0.0696, 0.7756, 0.4651], ["C", "2i", 0.1811, 0.3711, 0.4451], ["C", "2i", 0.206, 0.9734, 0.0556], ["C", "2i", 0.218, 0.4262, 0.0696], ["C", "2i", 0.2251, 0.2076, 0.621], ["C", "2i", 0.233, 0.5793, 0.1276], ["C", "2i", 0.2489, 0.4188, 0.9499], ["C", "2i", 0.2953, 0.3143, 0.5339], ["C", "2i", 0.2859, 0.7275, 0.0683], ["C", "2i", 0.293, 0.5653, 0.8881], ["C", "2i", 0.313, 0.7207, 0.9471], ["C", "2i", 0.3355, 0.1333, 0.7113], ["C", "2i", 0.4158, 0.9568, 0.2604], ["H", "2i", -0.0114, 0.0814, 0.6897], ["H", "2i", 0.0929, 0.6334, 0.6261], ["H", "2i", 0.0954, 0.9622, 0.0952], ["H", "2i", 0.1425, 0.909, 0.9529], ["H", "2i", 0.2121, 0.8097, 0.4654], ["H", "2i", 0.1824, 0.3128, 0.1186], ["H", "2i", 0.2031, 0.5852, 0.2183], ["H", "2i", 0.2355, 0.4511, 0.3763], ["H", "2i", 0.2408, 0.3004, 0.9054], ["H", "2i", 0.3022, 0.1119, 0.0626], ["H", "2i", 0.3178, 0.5605, 0.795], ["H", "2i", 0.3517, 0.8367, 0.901], ["H", "2i", 0.4391, 0.3529, 0.5354], ["H", "2i", 0.4497, 0.1059, 0.5715], ["O", "2i", 0.3069, 0.0857, 0.8123], ["N", "2i", 0.3117, 0.8882, 0.1321], ["N", "2i", 0.472, 0.1174, 0.6709], ["S", "2i", 0.4155, 0.126, 0.3396]], "relaxed_in": "r²SCAN+rVV10", "starting_structure": "a measured one from the Crystallography Open Database"}, "values": {"mean_charges_e": {"C": 0.17, "H": 0.09, "O": -1.22, "N": -1.28, "S": -0.01}, "charges_of_unlike_sites_e": {"C1": -0.03, "C2": -0.03, "C3": -0.03, "C4": -0.02, "C5": 0.32, "C6": -0.03, "C7": -0.03, "C8": -0.01, "C9": -0.04, "C10": -0.04, "C11": 0.33, "C12": -0.03, "C13": -0.02, "C14": 1.47, "C15": 0.7, "H1": 0.09, "H2": 0.07, "H3": 0.05, "H4": 0.07, "H5": 0.06, "H6": 0.05, "H7": 0.05, "H8": 0.04, "H9": 0.08, "H10": 0.07, "H11": 0.06, "H12": 0.09, "H13": 0.05, "H14": 0.47}, "mean_basin_volumes_Å3": {"C": 10.5, "H": 6.3, "O": 17.2, "N": 11.6, "S": 31.6}}, "ground_state": {"method": "r²SCAN+rVV10", "program": "our DFT code", "energy_above_hull_meV_per_atom": 190, "magnetic_order": "none"}, "notes_on_the_results": {"notes": ["The remaining notes are on the crystal's structure and ground state.", "Its volume ends 8% smaller than in the measured structure from which it began. The calculation leaves out thermal and zero-point expansion."]}, "run_times": {"this_property": ["Our DFT code, r²SCAN+rVV10 single point with Bader charges (66 atoms, 80 k-points): 36 s on 16 vCPUs (AMD EPYC)."]}}